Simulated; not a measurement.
{"formula": "ZrTi2Si", "space_group": "Cmcm", "property": "optical response and colour of a metal", "method": {"name": "r²SCAN", "program": "dft", "known_error": "In our tests on 21 metals, its reflectance near 633 nm missed the measured one by 4 percentage points in the median, but by 19 to 28 in copper, TiN and AuAl₂, and in an earlier test by 38 in VN."}, "notes": ["The spectrum is that of independent particles, without local fields or spin–orbit coupling. The free electrons' damping isn't calculated, but taken as 0.1 eV. The transitions between bands are smeared by 0.1 eV, and their lifetimes, which would smooth peaks and dips, are left out.", "A reflectance is a flat surface's at normal incidence, and the colour is that of its mirror reflection in daylight. They and ε are means over polarisations. The film is free-standing and has that mean ε, and the sunlight is AM1.5G. The sphere is far smaller than the wavelength, and a value for a range is a mean over photon energy.", "The lowest plasmon is taken as the first energy at which ε₁ rises through zero with an ε₂ under 2, or under 5 if that zero is sharp. The strongest peak of energy loss can lie far higher."], "structure": {"cell": {"a": 3.507, "b": 10.197, "c": 7.941}, "sites": [["Zr", "4c", 0, 0.0562, 0.25], ["Ti", "8f", 0, 0.3605, 0.0424], ["Si", "4c", 0, 0.7669, 0.25]], "relaxed_in": "r²SCAN", "starting_structure": "a calculated one from the Alexandria database"}, "values": {"unscreened_plasma_energy_of_free_electrons_eV": 3.16, "least_unscreened_plasma_energy_over_polarisations_eV": 2.01, "polarisation_of_plasmon_and_onset": "along a", "lowest_plasmon_eV": 6.08, "interband_onset_eV": null, "reflectance_percent": {"450 nm": 49, "550 nm": 50, "633 nm": 53, "650 nm": 54}, "permittivity_at_633_nm": {"ε1": -0.44, "ε2": 18}, "interband_ε2": {"0.5 eV": 44, "0.75 eV": 32, "1 eV": 30, "1.25 eV": 29, "1.5 eV": 31, "2 eV": 18, "3 eV": 14, "5 eV": 8.7}, "plasmonic_quality_−ε1/ε2_at_633_nm": 0.02, "colour_CIELAB": {"L*": 76, "a*": 0, "b*": 2, "C*": 2}, "sunlight_absorbed_by_an_opaque_piece_percent": 45, "daylight_through_a_10_nm_film_percent": 26, "width_of_hyperbolic_range_eV": 0.0, "absorption_of_a_small_sphere_in_water_um2_per_um3": {"400 to 700 nm": 15, "700 to 1350 nm": 4.7}, "mean_interband_ε2_from_800_to_2500_nm": 32}, "ground_state": {"method": "r²SCAN", "program": "dft", "energy_above_hull_meV_per_atom": 83, "magnetic_order": "none"}, "notes_on_the_results": {"notes": ["The free electrons' plasma energy is 3.16 eV (4.0 along a, 2.0 along b and 3.2 along c). The plasmon is given for light polarised along a, where the crystal conducts best. That polarisation's ε₁ first rises through zero at 0.88 eV, but with an ε₂ of 30 that is too damped to count as a plasmon. The lowest zero that is sharp, or has little loss, is the plasmon at 6.08 eV. By axis, the lowest plasmons are: 6.08 eV (a zero at 0.88 eV is too damped) along a, none under 8 eV (a zero at 0.23 eV is too damped) along b and 7.51 eV (a zero at 1.03 eV is too damped) along c.", "For light polarised along a, the ε₂ of the transitions between bands is already over 1 at 0.3 eV, the lowest energy that is looked at, so no onset is given. A clear window, in which it stays under 1 just above the plasmon, is looked for only where the plasmon lies under 5 eV.", "At 633 nm, by axis, ε is −1.8 + 17i along a, −3.9 + 20i along b and 4.4 + 18i along c. Depending on the polarisation, it reflects 54% along a, 57% along b and 49% along c, a contrast of 9 points by the unrounded values.", "The absorption of a small sphere of it in water has no strong, clear peak between 0.5 and 5 eV, but rises to 57 μm² per μm³ by 5 eV. The sphere's plasmon needs ε₁ near −3.5 and a small ε₂.", "From 6.09 eV to 8 eV, the highest that is looked at, ε₁ is negative for one polarisation and positive for another, and that is the widest of several such stretches. But to count as hyperbolic it has to be larger in size than ε₂ in both, and no such range is 0.05 eV wide. Within that stretch it comes nearest at 6.88 eV, where ε is 0.92 + 5.9i along a, −1.5 + 7.4i along b and −2.4 + 4.4i along c."]}, "run_times": {"this_property": ["r²SCAN single point with independent-particle optics (8 atoms, 432 k-points, 216-point k-mesh for the optics, 115 bands, k·p interpolation between the k-points): 73 s on 4 vCPUs (Intel Xeon)."]}}